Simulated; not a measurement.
{"formula": "Tl2Sn3Se6", "space_group": "C2/m", "property": "Bader charges", "method": {"name": "r²SCAN+rVV10, with Bader's analysis of the density", "program": "our DFT code", "known_error": "In our tests on over 100 crystals, our DFT code's and VASP's mean charges of an element differed by 0.01 e in the median, and by about 0.3 e at most, in perchlorates, where our DFT code's match a calculation with all the electrons."}, "notes": ["Sites are numbered by element in the order of the structure's list, and are given only where an element's atoms differ by 0.05 e or more.", "A Bader charge is not an oxidation state: in a salt it's usually smaller, and in an alloy it also counts how the atoms share the space.", "Our own script averages the atoms' charges, and gives any maximum of the density on a bond between two like atoms of a non-metal or metalloid to those atoms.", "Electrons between the atoms, as in an electride, count as an atom's unless the density has a maximum there.", "The values leave out spin–orbit coupling."], "structure": {"cell": {"a": 6.808, "b": 11.975, "c": 8.038, "beta": 107.55}, "sites": [["Tl", "4g", 0, 0.1675, 0], ["Sn", "2c", 0, 0, 0.5], ["Sn", "4h", 0, 0.3314, 0.5], ["Se", "4i", 0.2592, 0, 0.2903], ["Se", "8j", 0.2406, 0.1609, 0.7102]], "relaxed_in": "r²SCAN+rVV10", "starting_structure": "a calculated one from the Alexandria database"}, "values": {"mean_charges_e": {"Tl": 0.54, "Sn": 1.19, "Se": -0.78}, "charges_of_unlike_sites_e": {"Sn1": 1.26, "Sn2": 1.16}, "mean_basin_volumes_Å3": {"Tl": 30.6, "Sn": 18.8, "Se": 31.9}}, "ground_state": {"method": "r²SCAN+rVV10", "program": "our DFT code", "energy_above_hull_meV_per_atom": 43, "magnetic_order": "none"}, "run_times": {"this_property": ["Our DFT code, r²SCAN+rVV10 single point with Bader charges (11 atoms, 360 k-points): 25 s on 16 vCPUs (Intel Xeon)."]}}